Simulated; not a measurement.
{"formula": "ZnRhF5", "space_group": "C2/c", "property": "Bader charges", "method": {"name": "r²SCAN, with Bader's analysis of the density", "program": "our DFT code", "known_error": "In our tests on over 100 crystals, our DFT code's and VASP's mean charges of an element differed by 0.01 e in the median, and by about 0.3 e at most, in perchlorates, where our DFT code's match a calculation with all the electrons."}, "notes": ["Sites are numbered by element in the order of the structure's list, and are given only where an element's atoms differ by 0.05 e or more.", "A Bader charge is not an oxidation state: in a salt it's usually smaller, and in an alloy it also counts how the atoms share the space.", "Our own script averages the atoms' charges, and gives any maximum of the density on a bond between two like atoms of a non-metal or metalloid to those atoms.", "The remaining notes are on the crystal's structure and ground state.", "In our tests on compounds of Rh, Ir, Pd, Pt or Au with oxygen or a halogen, the gap in r²SCAN was typically 30 to 50% narrower than HSE06's, which may itself be too wide."], "caution": "The crystal's structure or ground state is in some doubt; see the notes after the results.", "structure": {"cell": {"a": 8.333, "b": 6.293, "c": 7.351, "beta": 114.21}, "sites": [["Zn", "4e", 0, 0.4811, 0.25], ["Rh", "4a", 0, 0, 0], ["F", "4e", 0, 0.1179, 0.25], ["F", "8f", -0.035, 0.3059, 0.5337], ["F", "8f", 0.2482, 0.5662, 0.8546]], "relaxed_in": "r²SCAN", "starting_structure": "a calculated one from the Alexandria database"}, "values": {"mean_charges_e": {"Zn": 1.57, "Rh": 1.72, "F": -0.66}, "charges_of_unlike_sites_e": {"F1": -0.61, "F2": -0.67, "F3": -0.67}, "mean_basin_volumes_Å3": {"Zn": 8.9, "Rh": 12.3, "F": 13.3}}, "ground_state": {"method": "r²SCAN", "program": "our DFT code", "energy_above_hull_meV_per_atom": 71, "magnetic_order": "none"}, "notes_on_the_results": {"notes": ["The remaining notes are on the crystal's structure and ground state.", "The crystal's relaxation moved far from the starting structure."]}, "run_times": {"this_property": ["Our DFT code, r²SCAN single point with Bader charges (14 atoms, 245 k-points): 8 s on 16 vCPUs (AMD EPYC)."]}}